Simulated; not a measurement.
{"formula": "K3TbGe3O8(OH)2", "space_group": "Pnma", "property": "band gap", "method": {"name": "HSE06, without phonons or spin–orbit coupling", "program": "our DFT code", "known_error": "In our tests on crystals other than halides to which it gave 4 to 6 eV, HSE06 missed 14 measured band gaps by 0.4 eV on average, nearly always too narrow, and 28 edges of absorption by as much, either way."}, "notes": ["Real 4f levels can lie within the gap, and absorb light below it.", "Coordinates of k are in the reciprocal axes of the conventional cell.", "The remaining notes are on the crystal's structure and ground state.", "Tb is calculated as trivalent, with its 4f electrons held in the core, so their moment and levels are left out. Its PAW file is pslibrary's, regenerated with an added f projector that was set by agreement with VASP."], "values": {"band_gap_eV": 5.61, "gap_type": "direct", "valence_top_at": "Γ", "conduction_bottom_at": "Γ", "least_direct_gap_eV": 5.61}, "structure": {"cell": {"a": 13.702, "b": 13.609, "c": 6.052}, "sites": [["K", "4c", 0.1292, 0.25, 0.0802], ["K", "8d", 0.1324, 0.0177, 0.4134], ["Tb", "4c", 0.4581, 0.25, 0.9147], ["Ge", "4c", 0.2447, 0.25, 0.5891], ["Ge", "8d", 0.0992, 0.599, 0.9112], ["O", "4c", 0.1198, 0.25, 0.5782], ["O", "4c", 0.2968, 0.25, 0.8465], ["O", "8d", 0.0324, 0.6298, 0.1448], ["O", "8d", 0.04, 0.6269, 0.6677], ["O", "8d", 0.131, 0.029, 0.9147], ["O", "8d", 0.2195, 0.6473, 0.9228], ["H", "8d", 0.0711, 0.0687, 0.8832]], "relaxed_in": "r²SCAN", "starting_structure": "a calculated one from the Materials Project"}, "ground_state": {"method": "r²SCAN", "program": "our DFT code", "energy_above_hull_meV_per_atom": 0, "band_gap_eV": 4.51, "magnetic_order_without_4f_moments": "none"}, "notes_on_the_results": {"notes": ["The valence bands are as high at a point near k = (0, 0, 0.29), to within 0.01 eV.", "The remaining notes are on the crystal's structure and ground state.", "Tb's filled 4f level can really lie above the anions' bands, and narrow the gap greatly. Tb₂O₃'s measured optical gap is 3.8 eV (quoted by Gillen et al., arXiv:1208.0503), while in our test HSE06 gave 5.1 with Tb's 4f shell frozen."]}, "run_times": {"this_property": ["Our DFT code, HSE06 single point with band energies (76 atoms, 4 k-points, bands at 7 k-points): 11 min on 32 vCPUs (Intel Xeon)."]}}